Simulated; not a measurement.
{"formula": "YTaCo2", "space_group": "P4/mmm", "property": "optical response and colour of a metal", "method": {"name": "r²SCAN", "program": "dft", "known_error": "In our tests on 21 metals, its reflectance near 633 nm missed the measured one by 4 percentage points in the median, but by 19 to 28 in copper, TiN and AuAl₂, and in an earlier test by 38 in VN."}, "notes": ["The spectrum is that of independent particles, without local fields or spin–orbit coupling. The free electrons' damping isn't calculated, but taken as 0.1 eV. The transitions between bands are smeared by 0.1 eV, and their lifetimes, which would smooth peaks and dips, are left out.", "A reflectance is a flat surface's at normal incidence, and the colour is that of its mirror reflection in daylight. They and ε are means over polarisations. The film is free-standing and has that mean ε, and the sunlight is AM1.5G. The sphere is far smaller than the wavelength, and a value for a range is a mean over photon energy.", "These are the figures of the magnetic order that is given, and can change much with that order. The plasma energy and colour can be far off if the moments are false.", "The lowest plasmon is taken as the first energy at which ε₁ rises through zero with an ε₂ under 2, or under 5 if that zero is sharp. The strongest peak of energy loss can lie far higher. Over 8 eV ε₁ often grazes zero, so the plasmon can be many eV wide, and another zero could have counted. Its energy hasn't been tested against measurement.", "The remaining notes are on the crystal's structure and ground state.", "r²SCAN puts the magnetic metals Cr, Fe and Co too low in energy beside many of their compounds, so one that has been made can seem unstable, most of all where that element is among its competing phases.", "r²SCAN can give a metal moments that are too large, or that the real one lacks, and can choose the wrong order."], "structure": {"cell": {"a": 3.162, "c": 6.684}, "sites": [["Y", "1a", 0, 0, 0], ["Ta", "1b", 0, 0, 0.5], ["Co", "2h", 0.5, 0.5, 0.2945]], "relaxed_in": "r²SCAN", "starting_structure": "a calculated one from the Alexandria database"}, "values": {"unscreened_plasma_energy_of_free_electrons_eV": 3.31, "least_unscreened_plasma_energy_over_polarisations_eV": 1.92, "polarisation_of_plasmon_and_onset": "across c", "lowest_plasmon_eV": 14.88, "interband_onset_eV": null, "reflectance_percent": {"450 nm": 49, "550 nm": 52, "633 nm": 51, "650 nm": 52}, "permittivity_at_633_nm": {"ε1": 9.7, "ε2": 23}, "interband_ε2": {"0.5 eV": 45, "0.75 eV": 25, "1 eV": 16, "1.25 eV": 14, "1.5 eV": 16, "2 eV": 22, "3 eV": 18, "5 eV": 10}, "colour_CIELAB": {"L*": 77, "a*": 0, "b*": 2, "C*": 2}, "sunlight_absorbed_by_an_opaque_piece_percent": 49, "daylight_through_a_10_nm_film_percent": 21, "width_of_hyperbolic_range_eV": 0.0, "absorption_of_a_small_sphere_in_water_um2_per_um3": {"400 to 700 nm": 11, "700 to 1350 nm": 5.0}, "mean_interband_ε2_from_800_to_2500_nm": 21}, "ground_state": {"method": "r²SCAN", "program": "dft", "energy_above_hull_meV_per_atom": 27, "magnetic_order": "antiferromagnetic"}, "notes_on_the_results": {"notes": ["The free electrons' plasma energy is 3.31 eV (3.8 across c and 1.9 along c). The plasmon is given for light polarised across c, where the crystal conducts best. That polarisation's ε₁ first rises through zero at 0.95 eV, but with an ε₂ of 14 that is too damped to count as a plasmon. The lowest zero that is sharp, or has little loss, is the plasmon at 14.88 eV.", "Up to 8 eV, the mean ε₂ of the transitions between bands has a local peak of 23 at 1.9 eV. For light polarised across c, the ε₂ of the transitions between bands is already over 1 at 0.3 eV, the lowest energy that is looked at, so no onset is given. A clear window, in which it stays under 1 just above the plasmon, is looked for only where the plasmon lies under 5 eV.", "At 633 nm, depending on the polarisation, it reflects 53% across c and 49% along c, a contrast of 4 points.", "Between 0.5 and 5 eV, a small sphere of it in water absorbs with its most prominent peak at 0.96 eV, where its cross-section for each volume is 5.9 μm² per μm³ and ε is 0.38 + 14i for the polarisation that absorbs most. By 5 eV that cross-section has risen further, to 51. The sphere's plasmon needs ε₁ near −3.5 and a small ε₂.", "From 0.3 eV, the lowest energy that is looked at, to 0.69 eV, ε₁ is negative for one polarisation and positive for another, and that is the widest of several such stretches. But to count as hyperbolic it has to be larger in size than ε₂ in both, and no such range is 0.05 eV wide. Within that stretch it comes nearest at 0.33 eV, where ε is −88 + 97i across c and 16 + 84i along c."]}, "run_times": {"this_property": ["r²SCAN single point with independent-particle optics (8 atoms, 1,734 k-points, 867-point k-mesh for the optics, 140 bands, k·p interpolation between the k-points, spin-polarised): 78 s on 16 vCPUs (AMD EPYC)."]}}